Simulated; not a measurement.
{"formula": "Pt9ZnSn2", "space_group": "P4/mmm", "property": "electric field gradients and quadrupole couplings", "method": {"name": "r²SCAN", "program": "dft", "known_error": "These runs use's own PAW data, which differ from the ground state's."}, "notes": ["The gradients are for atoms at rest. Vzz is the tensor's principal value of largest size. A coupling is the size of eQVzz/h, for the isotope's tabulated quadrupole moment Q (Stone, IAEA, INDC(NDS)-0833, 2021). A site's number counts its element's sites in the structure's order.", "Spin–orbit coupling is left out, which can move the gradients at and beside Pt and Sn. In our tests it moved some heavy elements' by next to nothing, and Bi's in Bi₂Se₃ by over half."], "caution": "Some of these results are doubtful; see the notes after them.", "structure": {"cell": {"a": 3.983, "c": 11.934}, "sites": [["Pt", "1a", 0, 0, 0], ["Pt", "2e", 0, 0.5, 0.5], ["Pt", "2g", 0, 0, 0.331], ["Pt", "4i", 0, 0.5, 0.1584], ["Zn", "1c", 0.5, 0.5, 0], ["Sn", "2h", 0.5, 0.5, 0.326]], "relaxed_in": "r²SCAN", "starting_structure": "a calculated one from the Alexandria database"}, "values": {"sites": {"Pt1": {"Vzz_1e21_V_per_m2": -5.44, "asymmetry": 0.0, "Vzz_axis": "along c"}, "Pt2": {"Vzz_1e21_V_per_m2": -15.3, "asymmetry": 0.04, "Vzz_axis": "at right angles to c"}, "Pt3": {"Vzz_1e21_V_per_m2": -16.0, "asymmetry": 0.0, "Vzz_axis": "along c"}, "Pt4": {"Vzz_1e21_V_per_m2": -10.5, "asymmetry": 0.02, "Vzz_axis": "at right angles to c"}, "Zn": {"Vzz_1e21_V_per_m2": -0.15, "asymmetry": 0.0, "isotope": "67Zn", "quadrupole_coupling_size_MHz": 0.439, "highest_NQR_line_MHz": 0.132}, "Sn": {"Vzz_1e21_V_per_m2": 1.1, "asymmetry": 0.0}}}, "ground_state": {"method": "r²SCAN", "program": "dft", "energy_above_hull_meV_per_atom": 0, "magnetic_order": "none"}, "notes_on_the_results": {"notes": ["By Löwdin's projections in the DFT code, Pt2's d orbitals hold 9.04 electrons, and dxy + dx²−y² − (dxz + dyz)/2 − dz² is +0.04, with z along the axis of Vzz; Pt3's d orbitals hold 9.06 electrons, and dxy + dx²−y² − (dxz + dyz)/2 − dz² is +0.02, with z along the axis of Vzz; Pt4's d orbitals hold 9.04 electrons, and dxy + dx²−y² − (dxz + dyz)/2 − dz² is +0.09, with z along the axis of Vzz. These counts move charge from anions to cations, so they compare only between sites with like neighbours, and to about 0.03 electron. A positive imbalance makes Vzz more positive, but uneven p orbitals, which aren't counted, often outweigh it.", "The gradient at Pt1, Pt2, Pt3 and Pt4 is what is left of large parts that cancel.", "At Zn and Sn, a coarser mesh of k-points may change the gradient by up to a quarter, or by 0.04 × 10²¹ V/m² where it is small.", "We haven't compared a gradient at Pt1, Pt2, Pt3 and Pt4 with measurement, so the known error doesn't cover it.", "The remaining notes are on the crystal's structure and ground state.", "Spin–orbit coupling takes the ground state's density of states at the Fermi level from 0.58 to 0.44 per eV per atom."]}, "run_times": {"this_property": ["r²SCAN single point with electric field gradients (12 atoms, 972 k-points): 47 s on 4 vCPUs (Intel Xeon).", "r²SCAN single point with electric field gradients on a coarser k-mesh as a check (12 atoms, 486 k-points): 21 s on 4 vCPUs (Intel Xeon).", "r²SCAN single point (12 atoms, 486 k-points): 36 s on 4 vCPUs (AMD EPYC).", "Together these used 6.9 vCPU-minutes."]}}